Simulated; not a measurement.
{"formula": "K3Ac(BO3)2", "space_group": "P-3m1", "property": "spin–orbit splittings at the band edges", "method": {"name": "r²SCAN with spin–orbit coupling", "program": "dft", "known_error": "In our tests on 11 semiconductors with no atom heavier than tellurium, r²SCAN's split-off energies were typically 5% under the measured ones (in Carrier and Wei, arXiv:cond-mat/0403409), while its gaps are usually too narrow, and its spin splittings have had only one test against measurement (Sakano et al., arXiv:1205.3005)."}, "notes": ["The bands, and so the gap, were made self-consistent with spin–orbit coupling, with no atom moved.", "The crystal has an inversion, which with time reversal keeps every level twofold, so no band's spins are split.", "The remaining notes are on the crystal's structure and ground state.", "The gap in r²SCAN is typically 20 to 30% too narrow, by our tests."], "structure": {"cell": {"a": 5.698, "c": 7.009}, "sites": [["K", "1a", 0, 0, 0], ["K", "2d", "1/3", "2/3", 0.2043], ["Ac", "1b", 0, 0, 0.5], ["B", "2d", "1/3", "2/3", 0.7285], ["O", "6i", 0.1932, 0.8068, 0.7299]], "relaxed_in": "r²SCAN", "starting_structure": "a calculated one from the Alexandria database"}, "values": {"r²SCAN_gap_without_the_coupling_eV": 3.33, "r²SCAN_gap_with_the_coupling_eV": 3.34, "valence_top_at": "Γ", "conduction_bottom_at": "Γ", "valence_spin_splitting_meV": 0, "valence_spin_splitting_coefficient_α_eV_Å": 0, "conduction_spin_splitting_meV": 0, "conduction_spin_splitting_coefficient_α_eV_Å": 0}, "ground_state": {"method": "r²SCAN", "program": "dft", "energy_above_hull_meV_per_atom": 0, "magnetic_order": "none"}, "notes_on_the_results": {"notes": ["Without the coupling, neither edge is a threefold level that lies clear of the other bands, so no split-off energy is given."]}, "run_times": {"this_property": ["r²SCAN+SOC single point with band energies (12 atoms, 4×4×4 k-mesh, with a search for the band edges over many further k-points): 48 s on 16 vCPUs (AMD EPYC)."]}}